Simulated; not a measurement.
{"material": "amorphous SiO₂/largely crystalline HfO₂ with an oxide layer of 50% Al and 50% Ge", "family": "dipole layers between amorphous silica and largely crystalline hafnia", "design": {"dopant": "Ge", "codopant": "Al", "share": 50}, "added_cations_1e14_per_cm2": {"Al": 3.63, "Ge": 3.63}, "method": "Learned potentials made this structure. NEP89 quenched the two films, and PET-MAD relaxed them, and then, with every mass set to 25 u, melted the middle of the stack at 5000 K, held it at 3200 K for 4.5 ps, cooled it to 1400 K in 9 ps and then to 100 K, and relaxed it. r²SCAN at 500 eV (PAW, Γ point, dipole correction) then relaxed it for up to 12 steps, towards 0.12 eV/Å. Atoms tagged 0 stayed where the potentials put them, and those tagged 2 moved as one body. The undoped stacks' and crystalline oxides' values were calculated beforehand in the DFT code, with the same PAW files. A threshold shift is the vacuum step of a blank, which is the same stack with a layer of HfO₂, less this stack's.", "check_against_measurements": "This method missed its check: for six elements, differences between mean shifts were 0.32 V off, where 0.25 was allowed and predicting no change gives 0.44. That supports a large change's direction, and not its size. The other quantities are unchecked. Measured with Al alone, in other stacks: +40 mV for each 10¹⁴/cm² (Suarez-Segovia et al., IEEE Electron Device Letters), and +0.12 V for 0.56 nm of its oxide (Zheng et al., IEEE Transactions on Electron Devices, 2022). No measured shift was compared for Ge.", "limits": "There is no silicon channel, gate metal or fixed charge, and the layer was put at the interface by hand. The potentials have no explicit long-range electrostatics. PET-MAD's energies favour large dipoles more than r²SCAN's do, so it probably exaggerates differences between layers. The slab's free faces can set its gap. The melt's height is fixed by an assumed volume for each oxide, which the added thickness mostly repeats.", "note": "This is one small glass. Its step scatters from glass to glass by 0.6 to 1.2 V, depending on the layer, so only the mean of many is a prediction. A state's shares are as the DFT code divides it among the atoms, and another division would give other shares.", "zero_of_the_shifts": "The blank only adds HfO₂ to HfO₂, which should shift nothing, yet its vacuum step lies 0.26 ± 0.05 V from that of the stack with no layer, for an unknown cause. So the zero of these shifts is unsure by about that much, and those from the blank were mostly more negative than the measured ones.", "threshold_shift_of_all_cells_V": {"mean": 0.237, "standard_error": 0.084, "cells": 124, "mean_from_the_stack_with_no_layer": 0.502}, "r2SCAN": {"vacuum_step_hafnia_less_silica_eV": -1.875, "slab_gap_eV": 4.18, "highest_filled_state_shares": {"Si": 0.0, "O": 0.94, "Hf": 0.05, "Al": 0.0, "Ge": 0.0}, "lowest_empty_state_shares": {"Si": 0.0, "O": 0.39, "Hf": 0.58, "Al": 0.0, "Ge": 0.02}, "threshold_shift_V": 0.402, "largest_force_left_eV_per_angstrom": 0.17, "dopants": {"Al": {"effective_coordination_number": 4.09, "oxygen_bond_angstrom": 1.781, "share_of_its_oxygens_on_Si": 0.31, "share_of_its_oxygens_on_Hf": 0.81}, "Ge": {"effective_coordination_number": 3.93, "oxygen_bond_angstrom": 1.75, "share_of_its_oxygens_on_Si": 0.0, "share_of_its_oxygens_on_Hf": 0.94}}, "Si_O_Si_bridges": 43, "oxygens_on_one_Si": 10, "O_O_bonds": 0}, "structure_from_the_learned_potentials": {"cell_angstrom": [10.5, 10.5, 29.0], "elements": "Si Si O O O O O Si O O Si O O O Si O O O Si O O Si Si O O O O Si O O O O Si O Si O Si O Si O O O O O Si O Si Si Si O O Si Si O O O O O O Si O O O O O Si O Si Si O Si O O O O Hf O Hf Hf Hf O O O O O O Hf Hf Hf O O O Hf Hf Hf O O O O O Hf O O O O Hf Hf O O Hf O Hf O O O Hf Hf O O O Hf Hf O O Hf O Hf Hf O Hf O Hf O O O O O O O O O O O O O O O O O Al Al Ge Ge Al O O O Ge O Al O O Ge O O O", "tags": "0001110101000000110010010001101100011110110111111000000001011011000101102221221221121121121221121121222211112222121212121211112221221111111122221111111111111111111111", "positions_angstrom": [[7.484, 8.54, 6.384], [7.099, 0.85, 6.373], [1.597, 6.34, 6.042], [5.48, 1.053, 12.117], [4.346, 5.411, 15.435], [7.93, 0.293, 11.783], [4.735, 9.194, 9.051], [3.242, 7.992, 11.732], [6.748, 2.186, 5.507], [10.047, 1.767, 11.436], [2.865, 2.581, 6.509], [6.34, 3.605, 7.617], [8.898, 7.745, 6.431], [1.711, 3.65, 6.073], [1.023, 4.974, 6.684], [5.766, 0.5, 7.273], [3.113, 1.137, 13.15], [8.272, 4.851, 12.268], [5.43, 6.338, 6.148], [4.28, 2.982, 5.869], [7.202, 2.703, 11.041], [6.027, 9.98, 8.523], [9.657, 0.68, 8.203], [1.459, 6.347, 16.032], [5.428, 6.012, 7.763], [2.886, 7.628, 7.999], [1.308, 4.886, 8.286], [3.959, 0.515, 11.943], [0.902, 6.369, 10.805], [9.919, 5.189, 6.492], [6.506, 0.461, 9.703], [1.489, 5.39, 13.227], [6.574, 5.019, 8.4], [10.076, 2.051, 8.997], [5.82, 3.424, 6.076], [3.908, 3.88, 10.518], [6.743, 1.157, 11.141], [4.079, 9.359, 12.084], [4.164, 4.752, 11.91], [6.456, 7.503, 5.718], [1.61, 2.945, 10.371], [10.0, 4.4, 10.06], [7.07, 8.876, 7.932], [3.858, 6.413, 11.745], [7.034, 4.276, 11.402], [6.673, 4.963, 9.98], [0.954, 6.652, 12.418], [0.388, 7.467, 16.499], [9.458, 0.228, 11.217], [3.097, 2.569, 8.109], [2.08, 8.963, 5.913], [1.762, 10.338, 6.743], [2.645, 7.499, 6.394], [8.332, 1.097, 7.393], [2.472, 10.2, 8.187], [7.482, 9.965, 5.573], [10.321, 6.966, 8.443], [2.593, 8.451, 10.324], [4.007, 6.961, 5.705], [0.389, 5.674, 9.432], [3.148, 7.481, 17.936], [2.395, 1.121, 5.989], [9.501, 10.274, 9.601], [3.512, 1.172, 10.469], [0.201, 0.15, 7.073], [9.241, 6.435, 7.321], [7.943, 5.784, 8.013], [0.018, 2.844, 10.281], [3.154, 8.936, 8.921], [10.002, 9.592, 12.222], [3.07, 2.627, 9.796], [5.884, 4.93, 5.42], [5.548, 4.171, 21.563], [5.55, 7.672, 21.557], [8.075, 0.678, 21.758], [7.838, 6.07, 18.329], [8.072, 7.676, 21.754], [4.291, 0.671, 23.141], [5.29, 0.677, 19.519], [9.541, 4.174, 23.152], [2.821, 7.668, 21.748], [6.165, 4.089, 17.564], [4.076, 2.344, 19.142], [0.3, 0.684, 21.559], [0.662, 3.509, 17.446], [3.243, 4.434, 18.002], [4.292, 4.169, 23.146], [2.455, 5.024, 14.933], [10.127, 0.158, 16.194], [5.581, 2.423, 23.52], [6.222, 1.09, 17.652], [0.297, 4.172, 21.57], [9.541, 7.675, 23.141], [8.685, 5.589, 14.045], [10.422, 4.141, 19.379], [3.142, 2.417, 23.575], [1.419, 5.787, 19.765], [8.923, 0.311, 18.009], [0.333, 9.426, 23.503], [9.528, 9.25, 19.91], [1.709, 9.422, 22.036], [0.299, 7.67, 21.559], [2.825, 0.674, 21.75], [3.142, 9.419, 23.561], [9.46, 6.184, 19.546], [0.026, 0.613, 19.528], [7.835, 2.423, 18.134], [7.194, 4.637, 14.934], [8.391, 5.93, 23.574], [9.544, 0.675, 23.144], [5.552, 0.682, 21.561], [1.705, 2.422, 22.049], [7.744, 7.544, 13.96], [5.581, 9.422, 23.508], [8.753, 4.276, 18.076], [6.957, 5.924, 22.046], [2.483, 9.348, 18.121], [8.073, 4.175, 21.766], [5.73, 4.631, 12.28], [3.143, 5.924, 23.572], [5.141, 4.163, 19.452], [6.96, 9.426, 22.044], [1.395, 2.493, 19.72], [3.516, 0.581, 16.971], [7.416, 8.278, 15.838], [6.622, 2.508, 19.855], [4.29, 7.669, 23.136], [1.705, 5.919, 22.048], [8.394, 9.425, 23.572], [2.519, 2.462, 17.776], [0.332, 5.926, 23.52], [6.957, 2.425, 22.051], [2.631, 3.111, 15.601], [1.496, 9.517, 19.879], [4.018, 9.789, 19.209], [1.109, 0.631, 17.799], [6.732, 5.614, 19.814], [7.926, 8.152, 17.864], [6.785, 9.819, 19.887], [9.381, 6.997, 16.029], [8.393, 2.424, 23.58], [5.581, 5.923, 23.513], [0.333, 2.421, 23.523], [2.822, 4.17, 21.763], [5.933, 9.598, 15.839], [10.021, 7.063, 13.107], [8.795, 2.166, 16.342], [5.086, 1.909, 15.101], [9.342, 2.343, 19.546], [3.627, 2.402, 14.218], [9.175, 8.637, 13.426], [10.252, 3.075, 15.922], [5.174, 0.63, 16.25], [8.133, 9.474, 18.919], [8.886, 9.594, 14.98], [0.53, 7.808, 18.1], [0.826, 9.012, 16.031], [2.905, 6.01, 18.799], [10.134, 4.404, 14.866], [10.447, 7.681, 19.769], [6.564, 6.557, 16.644], [4.151, 5.787, 19.967], [5.91, 5.021, 16.02], [3.545, 3.962, 13.246], [0.485, 1.611, 15.245], [1.974, 7.88, 12.73]]}, "structure_after_r2SCAN": {"cell_angstrom": [10.5, 10.5, 29.0], "elements": "Si Si O O O O O Si O O Si O O O Si O O O Si O O Si Si O O O O Si O O O O Si O Si O Si O Si O O O O O Si O Si Si Si O O Si Si O O O O O O Si O O O O O Si O Si Si O Si O O O O Hf O Hf Hf Hf O O O O O O Hf Hf Hf O O O Hf Hf Hf O O O O O Hf O O O O Hf Hf O O Hf O Hf O O O Hf Hf O O O Hf Hf O O Hf O Hf Hf O Hf O Hf O O O O O O O O O O O O O O O O O Al Al Ge Ge Al O O O Ge O Al O O Ge O O O", "tags": "0001110101000000110010010001101100011110110111111000000001011011000101102221221221121121121221121121222211112222121212121211112221221111111122221111111111111111111111", "positions_angstrom": [[7.484, 8.54, 6.384], [7.099, 0.85, 6.373], [1.597, 6.34, 6.042], [5.482, 0.995, 12.123], [4.196, 5.521, 14.965], [7.954, 0.313, 11.786], [4.735, 9.194, 9.051], [3.249, 7.981, 11.676], [6.748, 2.186, 5.507], [10.032, 1.818, 11.431], [2.865, 2.581, 6.509], [6.34, 3.605, 7.617], [8.898, 7.745, 6.431], [1.711, 3.65, 6.073], [1.023, 4.974, 6.684], [5.766, 0.5, 7.273], [3.014, 1.0, 12.99], [8.221, 4.886, 12.08], [5.43, 6.338, 6.148], [4.28, 2.982, 5.869], [7.135, 2.689, 10.997], [6.027, 9.98, 8.523], [9.657, 0.68, 8.203], [1.203, 6.473, 15.772], [5.428, 6.012, 7.763], [2.886, 7.628, 7.999], [1.308, 4.886, 8.286], [3.982, 0.439, 11.849], [0.908, 6.453, 10.745], [9.919, 5.189, 6.492], [6.526, 0.427, 9.713], [1.435, 5.47, 13.119], [6.574, 5.019, 8.4], [10.076, 2.051, 8.997], [5.82, 3.424, 6.076], [3.929, 3.9, 10.368], [6.738, 1.135, 11.142], [4.173, 9.292, 12.002], [4.108, 4.757, 11.772], [6.456, 7.503, 5.718], [1.645, 2.876, 10.378], [10.058, 4.411, 10.069], [7.07, 8.876, 7.932], [3.843, 6.415, 11.616], [6.944, 4.255, 11.35], [6.579, 4.985, 9.968], [0.926, 6.751, 12.345], [0.091, 7.596, 16.048], [9.479, 0.28, 11.188], [3.097, 2.569, 8.109], [2.08, 8.963, 5.913], [1.762, 10.338, 6.743], [2.645, 7.499, 6.394], [8.332, 1.097, 7.393], [2.472, 10.2, 8.187], [7.482, 9.965, 5.573], [10.321, 6.966, 8.443], [2.549, 8.513, 10.318], [4.007, 6.961, 5.705], [0.4, 5.692, 9.414], [2.917, 7.69, 17.463], [2.395, 1.121, 5.989], [9.491, 10.284, 9.592], [3.599, 1.155, 10.391], [0.201, 0.15, 7.073], [9.241, 6.435, 7.321], [7.943, 5.784, 8.013], [0.052, 2.854, 10.268], [3.154, 8.936, 8.921], [10.065, 9.653, 12.164], [3.098, 2.606, 9.758], [5.884, 4.93, 5.42], [5.279, 4.37, 21.058], [5.282, 7.871, 21.052], [7.807, 0.877, 21.252], [7.722, 6.36, 17.811], [7.804, 7.875, 21.249], [4.023, 0.87, 22.635], [4.986, 0.886, 19.034], [9.272, 4.373, 22.647], [2.553, 7.867, 21.242], [5.906, 4.106, 17.08], [3.839, 2.638, 18.613], [0.032, 0.883, 21.054], [0.332, 3.5, 16.99], [2.715, 4.661, 17.14], [4.024, 4.368, 22.641], [2.28, 5.045, 14.837], [9.831, 0.228, 15.74], [5.313, 2.622, 23.015], [6.009, 1.17, 17.202], [0.028, 4.371, 21.064], [9.273, 7.874, 22.636], [8.575, 5.71, 13.805], [10.172, 4.341, 18.869], [2.873, 2.616, 23.07], [1.196, 5.886, 19.208], [8.66, 0.552, 17.545], [0.064, 9.625, 22.998], [9.173, 9.518, 19.447], [1.441, 9.621, 21.531], [0.031, 7.869, 21.054], [2.557, 0.874, 21.245], [2.874, 9.618, 23.056], [9.296, 6.534, 18.998], [-0.271, 0.845, 19.034], [7.588, 2.623, 17.621], [7.099, 4.717, 14.64], [8.123, 6.129, 23.069], [9.276, 0.874, 22.639], [5.284, 0.881, 21.056], [1.437, 2.621, 21.544], [7.606, 7.628, 13.594], [5.312, 9.622, 23.003], [8.505, 4.498, 17.616], [6.689, 6.123, 21.541], [2.28, 9.529, 17.723], [7.804, 4.374, 21.261], [5.646, 4.588, 12.248], [2.874, 6.123, 23.067], [5.052, 4.357, 18.99], [6.691, 9.625, 21.539], [1.138, 2.636, 19.245], [3.313, 0.693, 16.624], [6.977, 8.436, 15.353], [6.388, 2.654, 19.38], [4.021, 7.868, 22.631], [1.436, 6.118, 21.543], [8.126, 9.624, 23.067], [2.248, 2.573, 17.315], [0.063, 6.125, 23.015], [6.689, 2.624, 21.546], [2.348, 3.03, 15.232], [1.138, 9.594, 19.423], [3.658, 10.011, 18.963], [0.852, 0.699, 17.311], [6.564, 5.816, 19.285], [7.606, 8.454, 17.309], [6.46, 10.011, 19.39], [9.086, 6.965, 15.79], [8.125, 2.623, 23.075], [5.312, 6.122, 23.007], [0.065, 2.62, 23.018], [2.553, 4.37, 21.258], [5.471, 9.696, 15.329], [9.973, 7.16, 12.984], [8.473, 2.328, 15.822], [4.886, 2.128, 14.779], [9.077, 2.56, 19.073], [3.389, 2.425, 13.879], [9.08, 8.721, 13.247], [9.993, 3.106, 15.428], [4.93, 0.775, 15.821], [7.81, 9.738, 18.407], [8.432, 9.753, 14.658], [0.286, 8.206, 17.566], [0.339, 9.029, 15.263], [2.598, 6.128, 18.139], [10.046, 4.512, 14.494], [10.235, 8.082, 19.269], [6.287, 6.673, 16.223], [3.878, 5.858, 19.261], [5.73, 5.1, 15.589], [3.348, 3.933, 12.972], [0.161, 1.634, 14.722], [2.001, 7.918, 12.699]]}, "run_times": ["melt and quench of 2 cells with the learned potential PET-MAD, 64 runs (166 atoms): 2,075 to 5,449 s each on 4 vCPUs (AMD EPYC, Intel Xeon).", "r²SCAN relaxation, 128 runs (166 atoms): 101 to 726 s each on 16 vCPUs (AMD EPYC, Intel Xeon).", "HSE06 single point, 4 runs (166 atoms): 355 to 490 s each on 16 vCPUs (AMD EPYC)."]}